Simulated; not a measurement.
{"formula": "YPd4Au7", "space_group": "P-1", "property": "Bader charges", "method": {"name": "r²SCAN, with Bader's analysis of the density", "program": "our DFT code", "known_error": "In our tests on over 100 crystals, our DFT code's and VASP's mean charges of an element differed by 0.01 e in the median, and by about 0.3 e at most, in perchlorates, where our DFT code's match a calculation with all the electrons."}, "notes": ["Sites are numbered by element in the order of the structure's list, and are given only where an element's atoms differ by 0.05 e or more.", "A Bader charge is not an oxidation state: in a salt it's usually smaller, and in an alloy it also counts how the atoms share the space.", "Our own script averages the atoms' charges, and gives any maximum of the density on a bond between two like atoms of a non-metal or metalloid to those atoms.", "Electrons between the atoms, as in an electride, count as an atom's unless the density has a maximum there.", "The values leave out spin–orbit coupling."], "structure": {"cell": {"a": 5.838, "b": 6.41, "c": 6.498, "alpha": 72.51, "beta": 63.87, "gamma": 76.77}, "sites": [["Y", "1a", 0, 0, 0], ["Pd", "2i", 0.1644, 0.6749, 0.3368], ["Pd", "2i", 0.4162, 0.6646, 0.8331], ["Au", "1d", 0.5, 0, 0], ["Au", "2i", 0.0893, 0.3484, 0.1701], ["Au", "2i", 0.2539, 0.0011, 0.4939], ["Au", "2i", 0.3369, 0.3369, 0.6624]], "relaxed_in": "r²SCAN", "starting_structure": "a calculated one from the Alexandria database"}, "values": {"mean_charges_e": {"Y": 1.82, "Pd": -0.08, "Au": -0.21}, "charges_of_unlike_sites_e": {"Au1": -0.33, "Au2": -0.19, "Au3": -0.18, "Au4": -0.2}, "mean_basin_volumes_Å3": {"Y": 13.0, "Pd": 16.3, "Au": 18.4}}, "ground_state": {"method": "r²SCAN", "program": "our DFT code", "energy_above_hull_meV_per_atom": 33, "magnetic_order": "none"}, "run_times": {"this_property": ["Our DFT code, r²SCAN single point with Bader charges (12 atoms, 504 k-points): 22 s on 16 vCPUs (AMD EPYC)."]}}